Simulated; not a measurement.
{"material": "amorphous Mg₄₀Al₃₉Si₂₁ oxide", "family": "silicate glasses and oxynitrides", "design": {"base": "Si", "second": "Al", "second_percent": 39, "third": "Mg", "third_percent": 40, "fourth": null, "fourth_percent": 0, "nitrogen": 0}, "nominal_atomic_percent": {"Al": 16.22, "Mg": 16.63, "O": 58.42, "Si": 8.73}, "method": "One cell of this glass, which learned potentials quenched from the melt and DFT then relaxed. One cell's values scatter about the glass's. Springs kept the hot anions from pairing. So fast a quench leaves more disorder than a real glass has, and the composition may really crystallise or unmix. VASP then calculated the cells in r²SCAN+rVV10 at one k-point, without spin. A cell counts as relaxed if no force is over 0.15 eV/Å. A learned potential proposes how the ions follow a strain or a field, and directions in which it slides are pinned. That can leave one cell's modulus a fifth too high. The moduli are Voigt's averages, an upper bound. Neighbours are counted within 1.32 times the cation's usual distance to its three nearest anions, and their means are over the cations. The mean bond length averages each kind of bond's median. The formation energy is from the elements' crystals and molecules, whose runs had their own cutoff and k-meshes, with no correction. The electrons' responses are plain r²SCAN's. The spectrum is of independent electrons on a finer mesh, with the empty bands raised by HSE06's shift. Tauc's line is fitted where α is 30,000 to 200,000 per cm, and no gap is given where it ends well below the cells' lowest transitions. The index is at 633 nm, from ε∞ in a finite field, with that spectrum's dispersion.", "check_against_measurements": {"summary": "Against measurements on dense films and bulk glasses of oxides and oxynitrides, this method's mean error, and its root-mean-square error in a change, were: density 1% low and 5% (45 cases); Young's modulus 18% low and 21% (29 cases); index 1% high and 3% (34 cases); dielectric constant κ 3% low and 37% (76 cases); Tauc gap 13% low and 23% (31 cases, and 1 with no value). Over amorphous materials of all sorts, they were 1% high and 2% for 50 bond lengths, and 1% high and 13% for 53 coordination numbers. No formation energy or thermal conductivity was compared.", "properties": {"density": {"bar": "met", "least_change_taken_as_resolved": "12%"}, "Young's modulus": {"bar": "missed, with an error in a change of 21% (23% among films), against a bar of 11% and 64% for predicting no change", "least_change_taken_as_resolved": "26%"}, "refractive index": {"bar": "missed, with an error in a change of 4.1% among films, against a bar of 3.5% and 19% for predicting no change", "least_change_taken_as_resolved": "7%"}, "dielectric constant κ": {"bar": "missed, with an error in a change of 37% (45% among films), against a bar of 15% and 90% for predicting no change", "least_change_taken_as_resolved": "57%"}, "Tauc gap": {"bar": "missed, with an error in a change of 23%, against a bar of 9% and 39% for predicting no change", "least_change_taken_as_resolved": "26%"}, "mean bond length": {"bar": "missed, with an error in a change of 2.7% among films, against a bar of 2% and 22% for predicting no change", "least_change_taken_as_resolved": "4%"}, "mean coordination number": {"bar": "missed, with an error in a change of 13% (15% among films), against a bar of 10% and 69% for predicting no change", "least_change_taken_as_resolved": "17%"}}}, "atoms_in_the_cell": {"Al": 16, "Mg": 16, "O": 56, "Si": 8}, "density_g_per_cm3": 2.783, "youngs_modulus_gpa": 114.776, "mean_coordination": 4.525, "mean_bond_length_angstrom": 1.87, "formation_energy_ev_per_atom": -3.079, "bulk_modulus_gpa": 91.719, "shear_modulus_gpa": 44.437, "failures": [], "structure_from_the_learned_potential": {"cubic_cell_side_angstrom": 10.526, "positions_angstrom": {"Al": [[6.316, 1.236, 8.087], [0.179, 8.279, 1.107], [6.419, 9.826, 4.724], [9.093, 6.384, 9.894], [4.92, 4.705, 5.896], [10.394, 9.655, 3.171], [2.957, 5.718, 3.62], [3.463, 9.886, 5.948], [2.448, 9.656, 0.412], [6.386, 2.1, 4.916], [3.962, 1.632, 0.595], [2.682, 8.764, 3.539], [3.086, 0.988, 8.242], [4.417, 0.301, 2.722], [5.302, 3.416, 9.14], [3.553, 8.285, 8.582]], "Mg": [[4.993, 7.946, 1.862], [1.144, 2.126, 6.438], [9.348, 1.863, 4.069], [1.674, 6.409, 9.431], [1.908, 6.76, 6.164], [8.314, 4.299, 3.083], [8.327, 3.011, 10.318], [10.045, 4.936, 7.488], [1.425, 2.34, 2.488], [4.504, 5.973, 8.828], [3.501, 1.962, 4.649], [6.829, 8.429, 9.437], [9.922, 0.693, 0.715], [7.673, 7.696, 2.441], [4.844, 7.489, 4.919], [7.262, 4.615, 8.028]], "O": [[7.858, 6.644, 0.569], [8.142, 6.102, 3.826], [5.685, 0.766, 3.901], [7.707, 2.817, 4.118], [5.177, 7.76, 8.895], [10.21, 3.639, 3.398], [6.596, 1.226, 6.418], [1.281, 5.656, 4.243], [10.481, 0.862, 2.68], [3.622, 7.277, 3.187], [1.667, 2.129, 8.435], [4.998, 3.183, 5.067], [0.023, 9.382, 4.852], [1.89, 3.239, 0.496], [6.08, 5.046, 9.799], [8.835, 4.84, 9.147], [0.03, 6.906, 7.214], [3.263, 9.781, 7.78], [4.654, 1.83, 8.544], [1.222, 8.598, 2.573], [5.166, 9.272, 5.843], [6.619, 10.467, 9.257], [8.03, 1.027, 0.648], [9.303, 8.766, 2.081], [3.6, 5.642, 5.271], [0.674, 9.808, 0.361], [8.503, 7.609, 8.705], [3.641, 9.47, 1.8], [8.195, 7.573, 6.043], [3.088, 4.57, 2.324], [10.038, 1.231, 5.839], [0.895, 4.559, 8.938], [2.669, 8.365, 5.327], [9.423, 9.495, 7.194], [5.718, 6.151, 1.737], [4.396, 3.295, 0.203], [6.66, 9.058, 0.834], [3.017, 0.586, 10.109], [6.098, 6.018, 5.53], [2.893, 6.797, 7.864], [5.119, 4.466, 7.652], [6.959, 2.749, 8.863], [8.152, 10.275, 4.805], [5.437, 0.815, 1.107], [7.578, 4.143, 1.262], [0.086, 6.893, 0.066], [2.623, 8.192, 10.068], [3.28, 10.401, 4.111], [2.915, 1.138, 6.365], [1.865, 2.93, 4.358], [3.332, 1.671, 2.248], [3.216, 5.506, 10.274], [0.409, 3.967, 6.099], [10.193, 2.373, 10.201], [8.284, 5.01, 6.426], [6.156, 8.503, 3.529]], "Si": [[0.982, 3.096, 9.584], [0.754, 4.14, 4.536], [9.248, 7.874, 7.257], [6.73, 5.437, 0.751], [9.504, 10.234, 5.74], [6.744, 0.099, 0.401], [7.731, 6.134, 5.393], [3.169, 4.309, 0.761]]}}, "structure_relaxed_by_dft": {"cubic_cell_side_angstrom": 10.503, "positions_angstrom": {"Al": [[6.303, 1.231, 8.069], [0.178, 8.255, 1.109], [6.42, 9.799, 4.711], [9.068, 6.358, 9.887], [4.903, 4.692, 5.872], [10.368, 9.631, 3.175], [2.95, 5.712, 3.614], [3.458, 9.871, 5.935], [2.435, 9.635, 0.409], [6.377, 2.098, 4.896], [3.95, 1.627, 0.59], [2.683, 8.75, 3.526], [3.072, 0.984, 8.224], [4.422, 0.299, 2.711], [5.29, 3.407, 9.12], [3.534, 8.261, 8.557]], "Mg": [[4.977, 7.92, 1.848], [1.165, 2.147, 6.413], [9.333, 1.864, 4.06], [1.664, 6.398, 9.41], [1.884, 6.753, 6.149], [8.295, 4.288, 3.064], [8.31, 2.997, 10.295], [10.016, 4.925, 7.476], [1.42, 2.346, 2.478], [4.482, 5.955, 8.799], [3.498, 1.955, 4.618], [6.803, 8.403, 9.414], [9.906, 0.694, 0.719], [7.656, 7.685, 2.435], [4.826, 7.489, 4.913], [7.241, 4.606, 8.019]], "O": [[7.84, 6.609, 0.593], [8.13, 6.09, 3.814], [5.697, 0.761, 3.88], [7.7, 2.816, 4.108], [5.159, 7.736, 8.863], [10.194, 3.635, 3.369], [6.592, 1.234, 6.399], [1.268, 5.664, 4.219], [10.468, 0.86, 2.681], [3.62, 7.264, 3.18], [1.663, 2.13, 8.41], [4.989, 3.176, 5.038], [0.048, 9.359, 4.857], [1.899, 3.226, 0.493], [6.062, 5.036, 9.767], [8.81, 4.819, 9.131], [0.025, 6.895, 7.206], [3.228, 9.756, 7.76], [4.642, 1.819, 8.533], [1.219, 8.578, 2.568], [5.165, 9.265, 5.838], [6.606, 10.435, 9.237], [8.016, 1.015, 0.658], [9.279, 8.747, 2.085], [3.571, 5.618, 5.267], [0.664, 9.782, 0.355], [8.477, 7.588, 8.701], [3.625, 9.449, 1.795], [8.16, 7.567, 6.036], [3.077, 4.557, 2.326], [10.038, 1.242, 5.827], [0.894, 4.558, 8.917], [2.677, 8.344, 5.315], [9.409, 9.483, 7.192], [5.671, 6.115, 1.732], [4.398, 3.287, 0.209], [6.64, 9.019, 0.835], [2.998, 0.587, 10.086], [6.071, 6.011, 5.508], [2.876, 6.776, 7.84], [5.106, 4.449, 7.623], [6.946, 2.735, 8.849], [8.155, 10.253, 4.79], [5.419, 0.803, 1.098], [7.541, 4.109, 1.259], [0.084, 6.866, 0.075], [2.614, 8.167, 10.049], [3.289, 10.38, 4.102], [2.923, 1.145, 6.346], [1.863, 2.928, 4.35], [3.326, 1.668, 2.247], [3.206, 5.496, 10.247], [0.413, 3.98, 6.082], [10.173, 2.373, 10.188], [8.259, 5.002, 6.415], [6.144, 8.479, 3.521]], "Si": [[0.983, 3.094, 9.563], [0.751, 4.145, 4.516], [9.219, 7.862, 7.252], [6.699, 5.409, 0.755], [9.503, 10.221, 5.737], [6.731, 0.088, 0.404], [7.706, 6.126, 5.379], [3.175, 4.302, 0.763]]}}, "run_times": ["melt and quench on the learned potential PET-MAD-S 1.6 (with VASP's single points, to correct its pressure), 6 runs (96 to 101 atoms): 4,959 to 6,623 s each on 4 vCPUs (AMD EPYC).", "r²SCAN+rVV10 relaxation in VASP, 6 runs (96 to 101 atoms): 188 to 387 s each on 16 vCPUs (AMD EPYC, Intel Xeon).", "r²SCAN response to a field in VASP, 4 runs (98 to 101 atoms): 632 to 1,093 s each on 16 vCPUs (AMD EPYC).", "r²SCAN+rVV10 force constants in VASP, 4 runs (98 to 101 atoms): 436 to 719 s each on 16 vCPUs (AMD EPYC).", "r²SCAN+rVV10 elastic constants in VASP, 6 runs (96 to 101 atoms): 551 to 1,120 s each on 16 vCPUs (AMD EPYC, Intel Xeon).", "HSE06 levels in VASP, 4 runs (98 to 101 atoms): 81 to 141 s each on 16 vCPUs (AMD EPYC).", "r²SCAN optical spectrum in VASP, 4 runs (98 to 101 atoms): 276 to 647 s each on 16 vCPUs (AMD EPYC, Intel Xeon)."]}